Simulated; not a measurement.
{"formula": "ThNi", "space_group": "Pnma", "property": "optical response and colour of a metal", "method": {"name": "r²SCAN", "program": "dft", "known_error": "In our tests on 21 metals, its reflectance near 633 nm missed the measured one by 4 percentage points in the median, but by 19 to 28 in copper, TiN and AuAl₂, and in an earlier test by 38 in VN."}, "notes": ["The spectrum is that of independent particles, without local fields or spin–orbit coupling. The free electrons' damping isn't calculated, but taken as 0.1 eV. The transitions between bands are smeared by 0.1 eV, and their lifetimes, which would smooth peaks and dips, are left out.", "A reflectance is a flat surface's at normal incidence, and the colour is that of its mirror reflection in daylight. They and ε are means over polarisations. The film is free-standing and has that mean ε, and the sunlight is AM1.5G. The sphere is far smaller than the wavelength, and a value for a range is a mean over photon energy.", "These are the figures of the magnetic order that is given, and can change much with that order. The plasma energy and colour can be far off if the moments are false.", "The lowest plasmon is taken as the first energy at which ε₁ rises through zero with an ε₂ under 2, or under 5 if that zero is sharp. The strongest peak of energy loss can lie far higher. Over 8 eV ε₁ often grazes zero, so the plasmon can be many eV wide, and another zero could have counted. Its energy hasn't been tested against measurement."], "caution": "The crystal's structure or ground state is in some doubt; see the notes after the results.", "values": {"unscreened_plasma_energy_of_free_electrons_eV": 2.78, "least_unscreened_plasma_energy_over_polarisations_eV": 2.42, "polarisation_of_plasmon_and_onset": "along b", "lowest_plasmon_eV": 14.1, "interband_onset_eV": null, "reflectance_percent": {"450 nm": 58, "550 nm": 59, "633 nm": 62, "650 nm": 62}, "permittivity_at_633_nm": {"ε1": -6.1, "ε2": 24}, "interband_ε2": {"0.5 eV": 112, "0.75 eV": 79, "1 eV": 61, "1.25 eV": 45, "1.5 eV": 34, "2 eV": 23, "3 eV": 15, "5 eV": 9.4}, "plasmonic_quality_−ε1/ε2_at_633_nm": 0.25, "colour_CIELAB": {"L*": 82, "a*": 1, "b*": 2, "C*": 2}, "sunlight_absorbed_by_an_opaque_piece_percent": 35, "daylight_through_a_10_nm_film_percent": 19, "width_of_hyperbolic_range_eV": 0.0, "absorption_of_a_small_sphere_in_water_um2_per_um3": {"400 to 700 nm": 14, "700 to 1350 nm": 3.6}, "mean_interband_ε2_from_800_to_2500_nm": 62}, "structure": {"cell": {"a": 14.01, "b": 4.272, "c": 5.728}, "sites": [["Th", "4c", 0.0338, 0.25, 0.2474], ["Th", "4c", 0.2838, 0.25, 0.0503], ["Ni", "4c", 0.1044, 0.25, 0.7666], ["Ni", "4c", 0.3554, 0.25, 0.5412]], "relaxed_in": "r²SCAN", "starting_structure": "a measured one from the Crystallography Open Database"}, "ground_state": {"method": "r²SCAN", "program": "dft", "energy_above_hull_meV_per_atom": 0, "magnetic_order": "ferromagnetic", "kind_of_order_is_decided_in_this_method": false}, "notes_on_the_results": {"notes": ["The free electrons' plasma energy is 2.78 eV (2.4 along a, 3.0 along b and 2.9 along c). The plasmon is given for light polarised along b, where the crystal conducts best. With the transitions between bands, the lowest plasmon lies at 14.10 eV, where that polarisation's ε₁ rises through zero and ε₂, with the free electrons' part, is 0.70.", "For light polarised along b, the ε₂ of the transitions between bands is already over 1 at 0.3 eV, the lowest energy that is looked at, so no onset is given. A clear window, in which it stays under 1 just above the plasmon, is looked for only where the plasmon lies under 5 eV.", "The absorption of a small sphere of it in water has no strong, clear peak between 0.5 and 5 eV, but rises to 55 μm² per μm³ by 5 eV. The sphere's plasmon needs ε₁ near −3.5 and a small ε₂.", "From 0.68 eV to 0.98 eV, ε₁ is negative for one polarisation and positive for another. But to count as hyperbolic it has to be larger in size than ε₂ in both, and no such range is 0.05 eV wide. Within that stretch it comes nearest at 0.77 eV, where ε is 3.2 + 74i along a, −9.7 + 75i along b and −18 + 88i along c.", "The remaining notes are on the crystal's structure and ground state.", "The magnetic order is undecided, since the lowest states are too close to rank with confidence. DFT often gives a metal weak moments that the real one lacks, so this one's may not be real."]}, "run_times": {"this_property": ["r²SCAN single point with independent-particle optics (16 atoms, 288 k-points, 233 empty bands, k·p interpolation between the k-points, spin-polarised): 3.4 h on 16 vCPUs (AMD EPYC)."]}}